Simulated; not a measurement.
{"formula": "Rb2KAsF6", "space_group": "Fm-3m", "property": "band gap", "method": {"name": "HSE06, without phonons or spin–orbit coupling, but for the values that name the coupling", "program": "dft"}, "notes": ["HSE06's band edges were sought on its k-mesh, at points where the ground state's bands lie at or near their edges, and where its own levels pointed to a narrower gap. So a place that symmetry doesn't fix is usually taken from those bands, and is only rough.", "Coordinates of k are in the reciprocal axes of the conventional cell."], "values": {"band_gap_eV": 5.91, "gap_type": "indirect, but nearly direct", "valence_top_at": "L", "conduction_bottom_at": "near k = (0.33, 0.33, 0.33)", "least_direct_gap_eV": 5.92, "least_direct_gap_at": "L", "band_gap_with_spin_orbit_eV": 5.88}, "structure": {"cell": {"a": 9.084}, "sites": [["Rb", "8c", 0.25, 0.25, 0.25], ["K", "4a", 0, 0, 0], ["As", "4b", 0.5, 0.5, 0.5], ["F", "24e", 0.2745, 0, 0]], "relaxed_in": "r²SCAN", "starting_structure": "a calculated one from the Materials Project"}, "ground_state": {"method": "r²SCAN", "program": "dft", "energy_above_hull_meV_per_atom": 76, "band_gap_eV": 4.98, "magnetic_order": "none"}, "notes_on_the_results": {"notes": ["At their nearest, the two edges' k-points lie 0.20 Å⁻¹ apart.", "The gap with spin–orbit coupling is HSE06's, less the 0.03 eV that the coupling takes from the gap in r²SCAN on this structure.", "The remaining notes are on the crystal's structure and ground state.", "Another structure of this formula, one from OQMD in space group P2_1/c, lies 11 meV per atom below the crystal."], "on_the_method": {"known_error": "In our tests on ten ionic halides to which it gave 4 to 6 eV, HSE06 was 1.1 to 2.6 eV narrower than the measured band gap."}}, "run_times": {"this_property": ["HSE06 single point with band energies (10 atoms, 3×3×3 k-mesh, bands at 3 k-points): 8 s on 16 vCPUs (AMD EPYC).", "r²SCAN+SOC single point with band energies (10 atoms, 4×4×4 k-mesh, with a search for the band edges over many further k-points): 6 s on 16 vCPUs (AMD EPYC).", "Together these used 3.7 vCPU-minutes.", "Of these, the runs added for a study of the band edges with spin–orbit coupling (methods run: r²SCAN+SOC) used 96 vCPU-seconds.", "A calculation may also rest on runs that weren't added for it."]}}